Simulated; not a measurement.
{"formula": "Co(VO)2(PO4)2", "space_group": "P2_1/c", "property": "a calculation that gave no result", "of": {"calculation": "a slab", "settings": {"faces": 3, "most_electrons": 3000, "hybrid_electrons": 1650, "states": true, "thickness": 12, "hybrid": true}, "face": "(0 1 1)"}, "method": {"name": "a slab, for the crystal as relaxed in r²SCAN+U (U = 2.3 eV on Co and 1 eV on V)", "program": "dft"}, "notes": ["The remaining notes are on the crystal's structure and ground state.", "In our tests on oxides, the gap in r²SCAN with a U missed measured ones by 0.5 eV on average, and was about as often too wide as too narrow.", "r²SCAN+U can choose the wrong magnetic order, or give one to a crystal that really has none."], "structure": {"cell": {"a": 6.341, "b": 7.333, "c": 7.349, "beta": 89.9}, "sites": [["Co", "2a", 0, 0, 0], ["V", "4e", 0.2592, 0.2203, 0.3304], ["P", "4e", 0.2512, 0.6218, 0.1253], ["O", "4e", 0.0572, 0.7502, 0.6199], ["O", "4e", 0.2245, 0.0055, 0.7923], ["O", "4e", 0.2334, 0.1628, 0.1135], ["O", "4e", 0.2617, 0.5089, 0.9519], ["O", "4e", 0.4434, 0.7451, 0.1448]], "relaxed_in": "r²SCAN+U (U = 2.3 eV on Co and 1 eV on V)", "starting_structure": "a calculated one from the Materials Project"}, "ground_state": {"method": "r²SCAN+U", "program": "dft", "energy_above_hull_meV_per_atom": 0, "magnetic_order": "antiferromagnetic"}, "notes_on_the_results": {"notes": ["The slab of (0 1 1) gave no values. A run needed more time or memory than it was given."]}, "run_times": {"this_calculation": ["The learned potential PET-OMat, first guess at the structure, which DFT may not use (60 atoms): 18 s on 4 vCPUs (AMD EPYC).", "The learned potential PET-OMat, screening and relaxations of candidate slabs, 6 runs: from 10 s (at most 96 atoms) to 35 min (at most 200 atoms, 11 faces) on 16 vCPUs, summing to 51 min.", "r²SCAN+U relaxation in a fixed cell, 8 runs (spin-polarised): from 2.4 min (60 atoms, 24 k-points, 6 steps) to 20 min (120 atoms, 6 k-points, cell with vacuum, 14 steps) on 16 vCPUs (AMD EPYC), summing to 82 min.", "r²SCAN+U single point, 10 runs (spin-polarised): from 31 s (60 atoms, 24 k-points) to 9.8 min (180 atoms, 12 k-points, cell with vacuum) on 16 vCPUs (AMD EPYC), summing to 31 min.", "r²SCAN+U single point with band energies, 3 runs (spin-polarised): from 23 s (60 atoms, 12 k-points, bands at 1 k-point) to 19 min (180 atoms, 12 k-points, bands at 17 k-points, cell with vacuum) on 16 vCPUs (AMD EPYC), summing to 33 min.", "HSE06 single point with band energies (60 atoms, 12 k-points, bands at 3 k-points, spin-polarised): 2.2 min on 32 vCPUs (AMD EPYC).", "HSE06 single point, with its SCF unconverged, 4 runs (120 atoms, spin-polarised, cell with vacuum): from 20 min (2 k-points) to 56 min (6 k-points) on 32 vCPUs, summing to 2.2 h.", "r²SCAN+U single point, with its SCF unconverged, 2 runs (180 atoms, 4 k-points, spin-polarised, cell with vacuum): 54 to 70 min each on 32 vCPUs (AMD EPYC).", "r²SCAN+U single point, out of memory (180 atoms, 4 k-points, spin-polarised, cell with vacuum): 13 s on 32 vCPUs (AMD EPYC).", "Together these used 192 vCPU-hours."]}}